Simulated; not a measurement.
{"formula": "NdEr3S6", "space_group": "P2_1/m", "property": "point defect", "of": {"defect": "Zr on Nd's site"}, "method": {"name": "r²SCAN supercell at one k-point, searched from several starting structures in PBEsol, corrected for its size, and set against HSE06's band edges", "program": "VASP 6.6.1, with our DFT code for the band edges and the permittivity, and pydefect 0.10.1 for the correction"}, "notes": ["Charges from +2 to −1 were calculated, in a supercell of 60 atoms whose images lie 11.0 Å apart. There, at one mean-value k-point, away from Γ, VASP relaxed twelve defect structures with PBEsol, and then, with r²SCAN, the best at each charge that the defect held. A relaxation stops, often at its first step in the second functional, once it is predicted to gain under 4 meV more in the first or 8 meV in the second, and that gain is counted. One that runs out of steps may have up to 50 meV left. The size correction (after Kumagai and Oba) uses a static permittivity of 14.3 to 16.9 by axis.", "The remaining notes are on the crystal's structure and ground state.", "Nd and Er are calculated as trivalent, with their 4f electrons held in the core, so those moments and levels are left out. Their PAW files are pslibrary's, regenerated with an added f projector that was set by agreement with VASP.", "The gap in r²SCAN is typically 20 to 30% too narrow, by our tests."], "caution": "Some of these results are doubtful; see the notes after them.", "values": {"host_band_gap_eV": 1.8, "stable_charges": [1, 0], "further_charges_may_be_stable": true, "transition_levels": [{"charges": "+1/0", "above_valence_band_eV": 1.47, "below_conduction_band_eV": 0.34, "kind": "electron localised at the defect"}], "formation_energy_with_fermi_level_at_valence_band_top_eV": {"+2": -0.07, "+1": -0.55, "0": 0.92}, "formation_energy_with_fermi_level_in_mid_gap_eV": 0.35, "growth_for_these_energies": {"favours_the_defect": "most", "chemical_potentials_from_elements_at_0_K_eV": {"Zr": -1.82, "Nd": -3.3}, "in_equilibrium_with": ["solid Er₂S₃ (structure by analogy)", "solid Zr₂S₃ (structure by analogy)"]}, "unpaired_electrons_outside_4f_shells": {"+1": 0, "0": 1}, "capture_of_a_carrier": {"charge_before": 0, "captures": "hole", "zero_phonon_line_eV": 1.47, "relaxation_energy_eV": 0.3, "mean_phonon_energy_meV": 29, "huang_rhys_factor": 10.1, "classical_barrier_to_nonradiative_capture_eV": 1.16, "emission_peak_if_radiative_eV": 1.17, "emission_width_at_300_K_eV": 0.31}}, "structure": {"cell": {"a": 10.992, "b": 3.952, "c": 11.262, "beta": 108.85}, "sites": [["Nd", "2e", 0.0492, 0.25, 0.1952], ["Er", "2e", 0.1614, 0.25, 0.5868], ["Er", "2e", 0.4412, 0.25, 0.3328], ["Er", "2e", 0.6801, 0.25, 0.0019], ["S", "2e", 0.1186, 0.25, 0.9635], ["S", "2e", 0.3944, 0.25, 0.5584], ["S", "2e", 0.4777, 0.25, 0.1117], ["S", "2e", 0.7343, 0.25, 0.7719], ["S", "2e", 0.8027, 0.25, 0.2513], ["S", "2e", 0.9182, 0.25, 0.5932]], "relaxed_in": "r²SCAN", "starting_structure": "a calculated one from the Materials Project"}, "ground_state": {"method": "r²SCAN", "program": "our DFT code", "energy_above_hull_meV_per_atom": 0, "magnetic_order_without_4f_moments": "none"}, "notes_on_the_results": {"notes": ["Aligned by the mean electrostatic potential, HSE06's valence-band top lies 0.36 eV below r²SCAN's, and its conduction-band bottom 0.11 eV above r²SCAN's, whose gap is 1.33 eV with the supercell's settings. The 4f electrons of Nd and Er are held in the core, so any band edge, level or trapping that they would bring is left out. Unless it is said below, a deep level stays put while those edges move, so its depth changes by that edge's shift.", "At the level (+1/0) the electron is localised on a single Zr (one with 8 S neighbours). Its energy is taken from the orbital that it fills, in the distorted cell with that orbital empty, since r²SCAN would spread it out, and moves with the conduction-band bottom from r²SCAN to HSE06. It isn't known whether the defect can turn negative, since no starting structure put a second electron into the first one's distortion.", "At a charge of +1, it has 8 S at 2.62 to 2.98 Å, where Nd had 8 S at 2.89 to 3.03 Å. At a charge of 0 the defect has the localised electron. 57% of its orbital is on one Zr. The Zr's 8 bonds to S, of 2.62 to 2.98 Å, change by between −0.02 and +0.09 Å.", "At a charge of 0 the defect can capture a hole from the valence-band top, which frees 1.47 eV. The atoms then move, by 1.6 amu^½ Å in mass-weighted distance, and give 0.30 eV to phonons, so the emission peaks at 1.17 eV. Of that relaxation, 0.16 eV is the correction for the cell's size, mostly for the ions' polarisation beyond it. The motion and its forces are only those within the cell. By the forces that set off that motion, the phonons' mean energy is 29 meV, and so the Huang–Rhys factor is 10. That makes the band 0.22 eV wide at half its height in the cold, and 0.31 eV at 300 K. The two states' parabolas cross 1.2 eV up, which is the classical barrier to capture without light. Any error in HSE06's gap passes into these energies. Stiff modes rule the phonons' mean energy, so the Huang–Rhys factor is a lower bound. This isn't the light of a transition within Zr's own d or f shells, which wasn't calculated. In our tests in GaN, this method's emission peaks were 0.15 to 0.9 eV too low.", "Where Zr has a partly filled d or f shell, its levels are less sure, since r²SCAN misplaces such a shell. At a charge of −1 the extra electrons spread widely from each of the search's usual starting structures that settled in PBEsol, whose conduction band lies too low. So four distorted starting structures were relaxed again at a k-point where that band lies 0.64 eV higher. None gave a settled structure with those electrons localised in the gap. A DX centre isn't ruled out.", "With the Fermi level less than 0.55 eV above the valence-band top its energy is below zero, so it would form until it had pushed the Fermi level back.", "At a charge of +2, where it isn't stable, the last carriers may be the band's own, which only so small a cell holds near the defect. Only the nearest neighbours are listed, so longer bonds may be left out."], "on_the_method": {"known_error": "Twenty donors' levels were 0.15 eV from measured ones on average, but the seven deeper than 0.1 eV were 0.4 off and the worst 1.4; formation energies were 0.5 eV off for Schottky and Frenkel pairs, nearly all in halides, and a like calculation of neutral oxygen vacancies was 0.8 eV off."}}, "run_times": {"this_property": ["Our DFT code, r²SCAN single point (20 atoms, 24 k-points): 19 s on 4 vCPUs (Intel Xeon).", "Our DFT code, HSE06 single point (20 atoms, 48 k-points): 1.9 min on 32 vCPUs (AMD EPYC).", "Our DFT code, r²SCAN single point with band energies (20 atoms, 48 k-points, bands at 4 k-points): 24 s on 4 vCPUs (Intel Xeon).", "Our DFT code, r²SCAN DFPT Γ-point phonons, permittivity and Born charges with their ground state (20 atoms, 48 k-points, 336-point k-mesh for the field's response in a reduced basis): 34 min on 16 vCPUs (Intel Xeon).", "pydefect, finite-size charge corrections, 19 runs: 2 to 4 s each on 4 vCPUs (AMD EPYC), summing to 49 s.", "Its runs, timed or not, include those on the perfect crystal, and any on an element, but not those behind its hull of competing phases."]}}